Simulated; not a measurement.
{"formula": "ReB4", "space_group": "P6_3/mmc", "property": "relaxed structure and ground state", "method": {"name": "rVV10", "program": "VASP 6.6.1", "in_general": "The crystal is relaxed with density functional theory in VASP, a plane-wave PAW code, using rVV10, a nonlocal van der Waals functional, with spin. DFT starts from a learned potential's guess (PET-MAD or PET-OMat) where that lies near the starting structure, and from the starting structure too where the guess goes far. A few collinear magnetic orders are tried wherever a moment survives, and the relaxation keeps the starting symmetry unless such an order lowers it. All this is at 0 K, for perfectly ordered crystals, without zero-point energy, spin–orbit coupling or a Hubbard U. VASP gives the energies, forces and stresses, and our own optimiser moves the atoms and the cell, with the stress corrected for the finite cutoff."}, "structure": {"cell": {"a": 2.946, "c": 10.875}, "sites": [["Re", "2c", "1/3", "2/3", 0.25], ["B", "4f", "1/3", "2/3", 0.0421], ["B", "4f", "1/3", "2/3", 0.6142]], "relaxed_in": "rVV10", "starting_structure": "a guess, made by putting its elements into the structure of WB4 from the Open Quantum Materials Database", "before_relaxation": {"space_group": "P6_3/mmc", "cell": {"a": 2.951, "c": 10.999}, "sites": [["Re", "2c", "1/3", "2/3", 0.25], ["B", "4f", "1/3", "2/3", 0.0454], ["B", "4f", "1/3", "2/3", 0.6109]]}}, "values": {"volume_Å3_per_atom": 8.18, "density_g_per_cm3": 9.32, "formation_energy_eV_per_atom": -0.143, "band_gap_eV": 0.0, "magnetic_order": "none"}, "notes_on_the_results": {"notes": ["Relaxed ReB₄: space group P6_3/mmc, 10 atoms in the primitive cell, 8.18 Å³ per atom, 9.32 g/cm³", "Neighbours: Re has 8 B (6 at 2.25 and 2 at 2.26 Å) and 6 Re at 2.95 Å. B1 has 7 B (1 at 1.70, 3 at 1.87 and 3 at 1.93 Å) and 1 Re at 2.26 Å. B2 has 4 B (1 at 1.70 and 3 at 1.87 Å) and 3 Re at 2.25 Å.", "Formation energy: −0.143 eV per atom, from hcp Re (space group P6_3/mmc) and α-rhombohedral B (space group R-3m).", "Magnetism: no moments survive from a start with parallel spins.", "Band gap (rVV10): none, so it is a metal. The density of states at the Fermi level, averaged over about 0.1 eV, is 0.21 per eV per atom."]}, "run_times": {"this_calculation": ["The learned potential PET-MAD, first guess at the structure, which DFT may not use (10 atoms): 10 s on 4 vCPUs (AMD EPYC).", "VASP, rVV10 single point, 2 runs (10 atoms): 29 s (72 k-points, spin-polarised, light settings) and 66 s (784 k-points) on 16 vCPUs.", "The learned potential PET-OMat, finite-difference Hessian to precondition DFT's relaxation, 2 runs (10 atoms): 7 to 8 s each on 4 vCPUs (AMD EPYC).", "VASP, rVV10 relaxation, 2 runs (10 atoms, 4 steps): 1.8 min (300 k-points) and 2.3 min (784 k-points) on 16 vCPUs (AMD EPYC).", "VASP, rVV10 single point with band energies (10 atoms, 676 k-points, bands at 125 k-points): 2.4 min on 16 vCPUs (Intel Xeon).", "Together these used 2.2 vCPU-hours."]}}